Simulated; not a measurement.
{"formula": "Li4Ba2TlBi3", "space_group": "P-4m2", "property": "orbital make-up of the electronic states", "method": {"name": "r²SCAN+rVV10, with Löwdin's projections of the states", "program": "our DFT code", "known_error": "In our tests on 61 crystals, our DFT code and VASP agreed within 0.05 eV on a centre and 1 point on a share nine times in ten, but another choice of orbitals often changes a share by 10 to 60% of itself, and typically moves a centre by 0.1 eV, or by 0.3 for an early metal's d and 0.7 for a metal's p."}, "notes": ["Our DFT code projects the states on free atoms' orbitals, made orthogonal by Löwdin's method, and our own script averages over energy, so counts and shares are approximate.", "The values leave out spin–orbit coupling."], "caution": "The crystal's structure or ground state is in some doubt; see the notes after the results.", "values": {"filled_shells": null, "shares_at_the_fermi_level_percent": null}, "structure": {"cell": {"a": 4.901, "c": 11.609}, "sites": [["Li", "1a", 0, 0, 0], ["Li", "1b", 0.5, 0.5, 0], ["Li", "2g", 0, 0.5, 0.3682], ["Ba", "2g", 0, 0.5, 0.7648], ["Tl", "1c", 0.5, 0.5, 0.5], ["Bi", "1d", 0, 0, 0.5], ["Bi", "2g", 0, 0.5, 0.132]], "relaxed_in": "r²SCAN+rVV10", "starting_structure": "a calculated one from the Alexandria database"}, "ground_state": {"method": "r²SCAN+rVV10", "program": "our DFT code", "energy_above_hull_meV_per_atom": 49, "magnetic_order": "ferromagnetic", "kind_of_order_is_decided_in_this_method": false}, "notes_on_the_results": {"notes": ["A run for this analysis departs from the ground state's: a moment differs by 0.15 μB. So one of the two isn't converged, or they are in different states. For that reason its figures, which follow, don't count as the crystal's values. Filled states per atom, of the shells that this analysis covers, with their centre, and in brackets their mean energies around the 10% and the 90% mark: Ba 5p, 6.0 electrons at −13.56 eV (−13.65 to −13.34); Tl 6s, 1.7 electrons at −6.27 eV (−7.13 to −2.54); Tl 6p, 2.1 electrons at −1.72 eV (−6.90 to −0.31); Bi 6s, 1.8 electrons at −9.96 eV (−10.60 to −8.82); Bi 6p, 4.5 electrons at −1.35 eV (−2.63 to −0.36). Energies are from the Fermi level, and states are counted down to −17 eV. A shell may have gaps between its marks, and a little weight in a distant band can pull either one far out.", "A run for this analysis departs from the ground state's: a moment differs by 0.15 μB. So one of the two isn't converged, or they are in different states. For that reason its figures, which follow, don't count as the crystal's values. States at the Fermi level, per eV and per atom of each element: Ba 5d 0.237, Tl 6s 0.183, Tl 6p 0.404, Bi 6s 0.010 and Bi 6p 0.840. So the states there are 13% Ba 5d, 5% Tl 6s, 11% Tl 6p, 1% Bi 6s, 67% Bi 6p and 4% in other orbitals. The d shell of Ba is wide enough to take in part of its neighbours' states, so its share can be too high. All the states, of both spins, per eV and atom: 0.378 at the Fermi level. Below it they average 0.472 over 0.3 eV and 0.694 over 1.5 eV, and above it 0.300 and 0.172. Within 1.5 eV of the Fermi level, and averaged over about 0.1 eV, that density is highest (1.12) at −1.00 eV, and stays above half of that from −1.68 to −0.33 eV, which reaches beyond those 1.5 eV. It is lowest (0.11) at +0.95 eV.", "The remaining notes are on the crystal's structure and ground state.", "The magnetic order is undecided, since no order with opposed spins was tried. DFT often gives a metal weak moments that the real one lacks, so this one's may not be real."]}, "run_times": {"this_property": ["Our DFT code, r²SCAN+rVV10 single point with density of states, 8 runs (10 atoms, 1,176-point k-mesh for the density of states, spin-polarised): from 78 s to 4.6 min (both of those: 147 k-points) on 16 vCPUs (Intel Xeon), summing to 20 min.", "Of these, the runs added for the analysis of the shells (methods run: r²SCAN+rVV10) used 2.0 vCPU-hours.", "Of these, the runs added for the analysis of the Fermi level (methods run: r²SCAN+rVV10) used 3.3 vCPU-hours.", "A calculation may also rest on runs that weren't added for it."]}}